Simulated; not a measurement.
{"formula": "Cs3NaBe2H8", "space_group": "P-3m1", "property": "refractive index and optical absorption", "method": {"name": "r²SCAN by independent particles, moved to HSE06's gap, without excitons, local fields, phonons or spin–orbit coupling", "program": "dft", "known_error": "In our tests on 54 crystals with direct gaps over 1.2 eV, it missed the refractive index measured below the gap by 3% on average, while Abbe numbers were about a quarter too high, and absorption near the edge was often only half the measured."}, "notes": ["The remaining notes are on the crystal's structure and ground state.", "The gap in r²SCAN is typically 20 to 30% too narrow, by our tests."], "values": {"refractive_index_at_long_wavelengths": 1.7, "electronic_permittivity": 2.9, "refractive_index_at_589_nm": 1.74, "refractive_index_at_589_nm_by_polarisation": {"across c": 1.75, "along c": 1.72}, "birefringence_at_long_wavelengths": 0.022, "birefringence_at_589_nm": 0.025, "abbe_number": 30, "onset_of_direct_absorption_at_1_per_μm_eV": 5.44, "onset_above_band_gap_eV": 0.13, "onset_of_direct_absorption_at_10_per_μm_eV": 5.83, "direct_absorption_at_589_nm_per_μm": 0, "efficiency_of_an_ideal_solar_cell_0.5_μm_thick_by_direct_absorption_percent": 0.0}, "structure": {"cell": {"a": 5.884, "c": 7.988}, "sites": [["Cs", "1a", 0, 0, 0], ["Cs", "2d", "1/3", "2/3", 0.2899], ["Na", "1b", 0, 0, 0.5], ["Be", "2d", "1/3", "2/3", 0.7242], ["H", "2d", "1/3", "2/3", 0.9059], ["H", "6i", 0.1972, 0.8028, 0.6611]], "relaxed_in": "r²SCAN", "starting_structure": "a calculated one, made by putting other elements into a structure from the Materials Project or the Crystallography Open Database and relaxing it with the learned potential PET-OMat"}, "ground_state": {"method": "r²SCAN", "program": "dft", "energy_above_hull_meV_per_atom": 19, "magnetic_order": "none"}, "notes_on_the_results": {"notes": ["Every transition is moved up by 0.60 eV, which makes the least direct gap 5.41 eV, as in HSE06. The band gap in HSE06 is 5.31 eV, and without phonons nothing is absorbed between the two.", "The transition across r²SCAN's least direct gap, at K, is weak: its Kane energy 2|p|²/m is 0.81 eV, as a mean over polarisations (0.00 across c and 2.4 along c). The first transition at that point whose mean Kane energy is 1 eV or more lies 0.04 eV higher.", "The polarisations' onsets lie close together: their spread, from where one reaches 1 per μm to where all do, is 0.05 eV.", "Up to 12 eV, the mean ε₂, smoothed by 0.1 eV, has a peak of 4.6 at 7.0 eV.", "The onsets share the error of HSE06's gap. In our tests on crystals other than halides to which it gave 4 to 6 eV, HSE06 missed 14 measured band gaps by 0.4 eV on average, nearly always too narrow, and 28 edges of absorption by as much, either way."]}, "run_times": {"this_property": ["HSE06 single point with band energies (14 atoms, 36 k-points, bands at 3 k-points): 11 s on 16 vCPUs (Intel Xeon).", "r²SCAN single point with independent-particle optics (14 atoms, 100 k-points, 73 bands, k·p interpolation between the k-points): 28 s on 4 vCPUs (Intel Xeon).", "r²SCAN single point with independent-particle optics (14 atoms, 100 k-points, 1 k-point for the optics, 30 empty bands): 12 s on 4 vCPUs (Intel Xeon).", "Together these used 5.6 vCPU-minutes."]}}